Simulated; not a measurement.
{"formula": "SrZn2Cl6", "space_group": "C2/c", "property": "effective masses", "method": {"name": "r²SCAN+rVV10 without spin–orbit coupling or phonons, as the bare bands' conductivity masses, averaged over each edge's carriers at 300 K", "program": "The DFT code and BoltzTraP2 26.3.1", "known_error": "We have no test on bands as narrow as its holes', whose masses depend strongly on the functional, and whose real carriers often hop as small polarons, while in our tests the electrons' masses of 12 semiconductors were 8% off HSE06's."}, "notes": ["A carrier's mass is the harmonic mean over directions.", "The distance to the next band is the least at one k-point, among the states within 0.1 eV of the edge.", "A density-of-states mass gives the effective density of states at 300 K, and can lie under the conductivity mass where a band isn't parabolic.", "Coordinates of k are in the reciprocal axes of the conventional cell.", "The remaining notes are on the crystal's structure and ground state.", "The gap of a halide in r²SCAN+rVV10 is typically 25 to 35% too narrow, by our tests."], "caution": "The crystal's structure or ground state is in some doubt; see the notes after the results.", "structure": {"cell": {"a": 13.235, "b": 10.914, "c": 6.802, "beta": 109.98}, "sites": [["Sr", "4e", 0, 0.1617, 0.25], ["Zn", "8f", 0.1968, 0.4293, 0.2148], ["Cl", "8f", 0.1232, 0.0533, 0.6544], ["Cl", "8f", 0.1208, 0.2715, 0.0167], ["Cl", "8f", 0.1398, 0.4001, 0.4998]], "relaxed_in": "r²SCAN+rVV10", "starting_structure": "a calculated one from the Alexandria database"}, "values": {"electron_mass_mₑ": 0.47, "electron_masses_by_direction_mₑ": {"at 18° from [101]": 0.42, "at 19° from [10−1]": 0.5, "along b": 0.51}, "electron_density_of_states_mass_mₑ": 0.46, "effective_density_of_conduction_states_at_300_K_per_cm3": 7.8e+18, "conduction_bottom_at": "Γ", "distance_to_the_next_conduction_band_eV": 0.85, "hole_mass_mₑ": 6.0, "hole_masses_by_direction_mₑ": {"at 10° from the normal to the bc plane": 4.5, "along b": 6.0, "at 10° from c": 9.3}, "hole_density_of_states_mass_mₑ": 4.9, "effective_density_of_valence_states_at_300_K_per_cm3": 2.7e+20, "valence_top_at": "zone-boundary point k = (1, 0, 0)", "distance_to_the_next_valence_band_eV": 0.01}, "ground_state": {"method": "r²SCAN+rVV10", "program": "dft", "energy_above_hull_meV_per_atom": 49, "magnetic_order": "none"}, "notes_on_the_results": {"notes": ["The remaining notes are on the crystal's structure and ground state.", "The crystal's relaxation moved far from the starting structure."]}, "run_times": {"this_property": ["r²SCAN+rVV10 single point with band energies, 5 runs (18 atoms, 30 k-points): from 13 s (bands at 39 k-points) to 72 s (bands at 240 k-points) on 16 vCPUs (Intel Xeon), summing to 3.6 min.", "BoltzTraP2, band interpolation and Boltzmann transport (18 atoms, 7 bands, 379 irreducible k-points): 4 s on 4 vCPUs (AMD EPYC).", "Together these used 57 vCPU-minutes."]}}